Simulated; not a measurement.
{"material": "amorphous Sb₁₇Ge₅Se₇₈", "nominal_atomic_percent": {"Ge": 5.0, "Sb": 17.0, "Se": 78.0}, "how_its_cells_were_made": "A learned potential (a NEP) cooled 6 melts of about 100 atoms (starting temperature 1200 K) at 0.7 K/ps, under 0.3 GPa, and another, PET-MAD, annealed them. VASP, in r²SCAN+rVV10 without spin, then relaxed each glass's atoms and volume at 0 K. The melts were cooled under a load, which was chosen to bring six trial glasses near their measured densities. So fast a quench leaves more disorder than a real glass has, and the composition may really crystallise or unmix.", "cell": "Number 1 of 6. One cell's values scatter about the glass's.", "atoms_in_the_cell": {"Ge": 5, "Sb": 18, "Se": 81}, "structure": {"method": "A learned potential's quench, last relaxed in r²SCAN+rVV10 by our DFT code.", "cubic_cell_side_angstrom": 14.706, "positions_angstrom": {"Ge": [[11.8, 13.95, 7.72], [1.98, 12.43, 10.87], [9.51, 5.64, 9.95], [3.67, 10.16, 1.37], [7.09, 2.05, 8.78]], "Sb": [[9.53, 11.39, 13.03], [0.08, 9.17, 2.12], [0.81, 8.84, 10.92], [8.33, 9.2, 9.96], [7.14, 2.7, 1.55], [7.68, 7.8, 13.81], [5.16, 6.65, 6.66], [6.26, 4.34, 13.33], [2.6, 0.8, 9.74], [7.31, 3.9, 5.28], [10.59, 4.64, 13.58], [2.98, 6.62, 3.37], [2.72, 3.5, 1.12], [14.27, 4.77, 0.13], [14.48, 3.96, 11.22], [1.2, 2.76, 6.97], [11.06, 5.16, 5.27], [9.68, 0.87, 5.76]], "Se": [[3.86, 8.5, 9.15], [1.49, 8.99, 8.43], [10.58, 7.69, 7.63], [3.7, 10.95, 11.7], [13.07, 8.24, 10.05], [6.33, 6.14, 4.37], [13.14, 3.92, 4.38], [12.1, 3.18, 10.37], [5.54, 0.93, 7.34], [13.52, 12.37, 8.03], [13.48, 12.94, 1.67], [9.56, 8.38, 4.2], [9.9, 13.1, 6.59], [11.54, 7.26, 3.75], [1.87, 14.48, 12.03], [5.36, 4.65, 1.14], [4.64, 4.12, 7.24], [3.29, 8.21, 0.05], [5.68, 1.14, 14.7], [0.58, 1.09, 5.09], [0.39, 6.78, 3.05], [2.49, 13.14, 8.66], [9.53, 10.29, 0.76], [7.27, 0.82, 10.86], [14.48, 2.29, 14.0], [11.69, 5.05, 9.07], [3.32, 13.35, 5.06], [12.49, 12.21, 14.37], [0.34, 2.15, 1.61], [0.16, 1.52, 9.05], [9.97, 9.46, 6.28], [13.04, 10.9, 4.68], [6.27, 7.88, 1.39], [6.21, 2.01, 3.85], [10.92, 0.86, 0.5], [9.43, 0.36, 2.19], [12.89, 9.97, 13.85], [9.43, 3.88, 3.7], [8.06, 13.14, 1.43], [11.1, 8.65, 0.18], [9.32, 2.18, 8.0], [8.51, 3.89, 11.07], [2.81, 5.03, 9.67], [2.9, 0.98, 4.68], [14.23, 4.69, 6.37], [7.31, 10.49, 11.97], [13.59, 6.02, 12.57], [8.64, 5.65, 0.31], [12.19, 1.23, 6.46], [6.91, 13.19, 4.8], [5.98, 10.15, 1.93], [2.75, 4.05, 3.69], [14.64, 11.29, 11.18], [0.57, 5.63, 9.29], [2.64, 5.12, 12.1], [11.9, 4.63, 1.12], [10.35, 10.82, 9.57], [5.67, 13.85, 10.36], [6.14, 4.21, 9.15], [9.77, 7.53, 11.41], [4.99, 13.09, 3.46], [9.75, 2.09, 13.56], [8.49, 6.36, 7.91], [3.6, 1.06, 1.07], [5.11, 10.08, 6.06], [4.89, 10.46, 8.47], [11.95, 12.56, 3.42], [3.92, 3.24, 12.56], [4.63, 12.28, 13.41], [9.36, 12.94, 10.19], [3.02, 12.23, 0.4], [2.22, 10.11, 3.26], [2.74, 7.09, 5.91], [1.05, 8.92, 14.41], [6.28, 13.52, 8.12], [7.2, 10.9, 5.54], [8.13, 13.45, 13.85], [11.34, 14.18, 10.1], [13.46, 8.9, 7.9], [14.57, 12.13, 5.95], [5.77, 6.69, 12.39]]}}, "density": {"method": "The volume that VASP's r²SCAN+rVV10 gave after the learned potential's quench.", "known_error": "It was about 4% under the measured density in 32 chalcogenide glasses and films.", "g_per_cm3": 4.67}, "thermal_conductivity": {"method": "Calculated by the harmonic theory of Allen and Feldman, in r²SCAN+rVV10 without spin, by our plane-wave PAW DFT code. That relaxed the cell's atoms again at its volume, to 0.003 eV/Å, and found its force constants by perturbation theory, at 300 eV and Γ. They were interpolated to 4×4×4 wavevectors. The long-ranged forces of the Born charges are left out in this cell, where the filled and empty levels at that k-point, which may be a defect's, lie within 0.5 eV, and the levels there are smeared by 0.05 eV. A mode's diffusivity sums its couplings to the others by the heat flux, and we gave that sum's delta function a Gaussian's standard deviation of 0.32 meV, which is four spacings of the lower half of the modes. The modes have Bose–Einstein statistics, and the structure is frozen at every temperature. Anharmonicity, the long free paths of sound waves, any electrons' heat and a film's interfaces are left out.", "known_error": "It usually reads low, and it failed its check on changes. For about 35 chalcogenide glasses and films at room temperature, it gave a median of about 0.75 of the measured value, and 0.6 to 1.15 for eight in ten. Most bulk selenides read about 0.7, as did Ge₂Sb₂Te₅, the best-measured film, while one laboratory's films and two Te-rich glasses mostly read high. It followed the changes among bulk Ge–Ga–Se glasses, but among like tellurides it did worse than assuming none. Other temperatures are unchecked, and many such glasses soften or crystallise below 600 K.", "at_300_k_w_per_m_k": 0.129, "along_x_y_and_z_at_300_k_w_per_m_k": [0.146, 0.122, 0.12], "by_temperature_w_per_m_k": {"100 K": 0.121, "150 K": 0.126, "200 K": 0.128, "250 K": 0.129, "300 K": 0.129, "400 K": 0.13, "500 K": 0.13, "600 K": 0.13}}, "run_times": ["r²SCAN+rVV10 relaxation, perturbation theory and Allen–Feldman sums in our DFT code (104 atoms): 2,987 s on 16 vCPUs (AMD EPYC)."]}